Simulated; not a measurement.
{"formula": "Rb4AmO4", "space_group": "C2/m", "property": "magnetic ground state among collinear orders", "method": {"name": "r²SCAN", "program": "dft", "known_error": "On compounds of Ce, Yb and the actinides in our tests, it told rightly whether a magnet has a net moment or is an antiferromagnet in 29 of 41, and gave moments to 30 of 43 that have no magnetic order."}, "notes": ["The moments are spins alone, and a site's is that within a sphere whose radius is about 0.4 of its atom's shortest bond.", "A label such as O1 counts that element's sites, in the structure's order.", "The values with spin–orbit coupling rest on a further run, with no atom moved and the spins started along c. All the others leave it out.", "The polarisation is averaged over about 0.1 eV.", "Nearly all the compounds of Am from which the hull is built are copies of like elements' compounds, so a missing competing phase is likelier than usual.", "A partly filled 5f shell has several states in r²SCAN, and a calculation can end in one that is up to 0.1 eV per atom above the lowest, with another gap and another ranking of the magnetic orders. In our tests against measurement, r²SCAN bound trivalent americium too weakly, by about 0.8 eV for each Am atom, and tetravalent by 0.4. So it can make americium divalent where it really isn't.", "The moments on americium are the spins alone, without the orbital moment, which opposes the spin and is usually as large or larger. The real moments on americium, and their order, may be quite different, or they may vanish.", "r²SCAN can give a metal moments that are too large, or that the real one lacks, and can choose the wrong order."], "caution": "Some of these results are doubtful; see the notes after them.", "structure": {"cell": {"a": 13.116, "b": 3.715, "c": 9.395, "beta": 121.31}, "sites": [["Rb", "4i", 0.206, 0, 0.8166], ["Rb", "4i", 0.3874, 0, 0.6021], ["Am", "2a", 0, 0, 0], ["O", "4i", 0.1633, 0, 0.2437], ["O", "4i", 0.4313, 0, 0.0809]], "relaxed_in": "r²SCAN", "starting_structure": "a guess, made by putting other elements into another crystal's structure, with its cell estimated from like compounds, by learned potentials and a fit to DFT's volumes"}, "values": {"magnetic_order": "ferromagnetic", "kind_of_order_is_decided_in_this_method": false, "net_moment_μB_per_formula_unit": 5.0, "magnetisation_T": 0.3, "site_moments_μB": {"Am": 4.64, "O1": -0.08, "O2": -0.08}, "spin_polarisation_at_fermi_level_percent": 79, "with_spin_orbit": {"sizes_of_spin_moments_μB": {"Am": 4.42}, "net_spin_moment_μB_per_formula_unit": 4.83}, "without_it_on_the_same_k_points": {"sizes_of_spin_moments_μB": {"Am": 4.64}, "net_spin_moment_μB_per_formula_unit": 5.0}, "list_of_orders": [{"order": "parallel spins", "energy_meV_per_magnetic_atom": 0}, {"order": "spins opposed in none of the Am–Am pairs at 3.72 Å, none at 6.82 Å and all at 8.41 Å", "energy_meV_per_magnetic_atom": 0.6}, {"order": "spins opposed in none of the Am–Am pairs at 3.72 Å, all at 6.82 Å and none at 8.41 Å", "energy_meV_per_magnetic_atom": 0.7}, {"order": "spins opposed in half of the Am–Am pairs at 3.72 Å, 3/4 at 6.82 Å and 1/4 at 8.41 Å", "energy_meV_per_magnetic_atom": 0.9}, {"order": "spins opposed in all of the Am–Am pairs at 3.72 Å, half at 6.82 Å and half at 8.41 Å", "energy_meV_per_magnetic_atom": 2.5}]}, "ground_state": {"method": "r²SCAN", "program": "dft", "energy_above_hull_meV_per_atom": 7}, "notes_on_the_results": {"notes": ["By their coarse meshes of k-points, the list's energies can be several meV off.", "The crystal lies 7 meV per atom above another structure of this formula, one built by analogy with a form of Rb₄PuO₄, in space group C2/m too but 35% larger in volume.", "The magnetic order is undecided, since the lowest states are too close to rank with confidence. One of them has opposed spins and no net moment, and the values are for another.", "This is the lowest state found from seven collinear starts. The list's distances and energies, per Am, are from rougher runs with fewer k-points, on the structure relaxed from parallel spins. With the full k-points, and relaxed only where that promised a gain, the best other state lies 0.6 meV per Am higher. The list leaves out further states, from +1.2 up.", "The minority spin has a gap of 1.91 eV, with the Fermi level within 0.05 eV of its upper edge. r²SCAN puts the filled 5f levels of americium too high and the empty ones too low, which can close a gap, and then makes its magnetic order and spin polarisation unreliable. Such salts are usually insulators, so the real crystal may well have a gap."]}}